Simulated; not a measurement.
{"formula": "Ni6CuSb", "space_group": "P-6m2", "property": "Bader charges", "method": {"name": "r²SCAN, with Bader's analysis of the density", "program": "our DFT code", "known_error": "In our tests on over 100 crystals, our DFT code's and VASP's mean charges of an element differed by 0.01 e in the median, and by about 0.3 e at most, in perchlorates, where our DFT code's match a calculation with all the electrons."}, "notes": ["A Bader charge is not an oxidation state: in a salt it's usually smaller, and in an alloy it also counts how the atoms share the space.", "Our own script averages the atoms' charges, and gives any maximum of the density on a bond between two like atoms of a non-metal or metalloid to those atoms.", "Electrons between the atoms, as in an electride, count as an atom's unless the density has a maximum there.", "The values leave out spin–orbit coupling."], "caution": "The crystal's structure or ground state is in some doubt; see the notes after the results.", "structure": {"cell": {"a": 5.125, "c": 4.107}, "sites": [["Ni", "3j", 0.5082, 0.4918, 0], ["Ni", "3k", 0.8332, 0.1668, 0.5], ["Cu", "1a", 0, 0, 0], ["Sb", "1d", "1/3", "2/3", 0.5]], "relaxed_in": "r²SCAN", "starting_structure": "a calculated one from the Alexandria database"}, "values": {"mean_charges_e": {"Ni": -0.07, "Cu": 0.05, "Sb": 0.35}, "mean_basin_volumes_Å3": {"Ni": 11.1, "Cu": 11.2, "Sb": 15.7}}, "ground_state": {"method": "r²SCAN", "program": "our DFT code", "energy_above_hull_meV_per_atom": 64, "magnetic_order": "antiferromagnetic", "kind_of_order_is_decided_in_this_method": false}, "notes_on_the_results": {"notes": ["The remaining notes are on the crystal's structure and ground state.", "The magnetic order is undecided, since the lowest states are too close to rank with confidence. DFT often gives a metal weak moments that the real one lacks, so this one's may not be real.", "In its magnetic order, a distortion strains the crystal by up to 0.3% and shifts atoms by up to 0.01 Å, which is averaged out in the structure that is given."]}, "run_times": {"this_property": ["Our DFT code, r²SCAN single point with Bader charges (16 atoms, 600 k-points, spin-polarised): 2.4 min on 16 vCPUs (AMD EPYC)."]}}